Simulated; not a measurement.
{"formula": "MnGeO3", "space_group": "Pmma", "property": "effective masses", "method": {"name": "r²SCAN+U without spin–orbit coupling or phonons, as the bare bands' conductivity masses, averaged over each edge's carriers at 300 K", "program": "The DFT code and BoltzTraP2 26.3.1", "known_error": "We have no test on magnets or on bands as narrow as its holes', whose masses depend strongly on the functional and the U, and whose real carriers often hop as small polarons."}, "notes": ["A carrier's mass is the harmonic mean over directions.", "The distance to the next band is the least at one k-point, among the states within 0.1 eV of the edge.", "The moments are held in their order, which a real crystal may have lost at 300 K. Another order, even of nearly the same energy, can halve or double a heavy mass.", "These masses can depend strongly on the U, and with the same U two codes differed by a quarter in one of our tests. Real carriers in such a crystal may hop as small polarons, which are left out.", "The remaining notes are on the crystal's structure and ground state.", "In our tests on oxides of divalent Mn or Ni, the gap in r²SCAN with a U was mostly too narrow, by up to 1.8 eV.", "r²SCAN+U can choose the wrong magnetic order, or give one to a crystal that really has none."], "structure": {"cell": {"a": 7.106, "b": 2.885, "c": 5.019}, "sites": [["Mn", "2e", 0.25, 0, 0.4506], ["Ge", "2b", 0, 0.5, 0], ["O", "2f", 0.25, 0.5, 0.1511], ["O", "4i", 0.0526, 0, 0.7635]], "relaxed_in": "r²SCAN+U (U = 1.7 eV on Mn)", "starting_structure": "a calculated one from the Materials Cloud three-dimensional crystals database, as copied in the data set Massive Atomic Diversity"}, "values": {"electron_mass_mₑ": 0.35, "electron_masses_by_direction_mₑ": {"along b": 0.3, "along a": 0.35, "along c": 0.4}, "electron_density_of_states_mass_mₑ": 0.34, "effective_density_of_conduction_states_at_300_K_per_cm3": 5e+18, "distance_to_the_next_conduction_band_of_its_spin_eV": 1.9, "hole_mass_mₑ": 5.5, "hole_masses_by_direction_mₑ": {"along a": 2.4, "along b": 15, "along c": 19}, "hole_density_of_states_mass_mₑ": 7.8, "effective_density_of_valence_states_at_300_K_per_cm3": 5.5e+20, "distance_to_the_next_valence_band_of_its_spin_eV": 0.0}, "ground_state": {"method": "r²SCAN+U", "program": "dft", "energy_above_hull_meV_per_atom": 67, "magnetic_order": "antiferromagnetic"}, "notes_on_the_results": {"notes": ["The magnetic cell is twice as large as the crystal's primitive cell. That folds the bands, so the next band can be the same one, brought from another wavevector.", "The remaining notes are on the crystal's structure and ground state.", "The crystal's relaxation began in space group Cmcm with 10 atoms in the primitive cell, and didn't keep that symmetry.", "The crystal lies 67 meV per atom above another structure of this formula, one from the Materials Project in space group C2/c."]}, "run_times": {"this_property": ["r²SCAN+U single point with band energies (20 atoms, 240 k-points, bands at 78 k-points, spin-polarised): 80 s on 4 vCPUs (Intel Xeon).", "r²SCAN+U single point with band energies, 4 runs (20 atoms, 240 k-points, spin-polarised): from 52 s (bands at 320 k-points) to 2.9 min (bands at 211 k-points) on 16 vCPUs (Intel Xeon), summing to 5.8 min.", "BoltzTraP2, band interpolation and Boltzmann transport (20 atoms, 10 bands, 543 irreducible k-points): 12 s on 4 vCPUs (AMD EPYC).", "Together these used 99 vCPU-minutes."]}}